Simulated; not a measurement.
{"step": "Si–H + H on an anion → bare Si + H₂, in a cell of charge +1", "site": "a dangling bond on Si, backed by three N", "place": "5.1 Å into the amorphous Si₃N₄ from interface 2, the N face, (000-1), of Al₀.₂₅Ga₀.₇₅N under Si₃N₄", "stack": "Si₃N₄ on the polar faces of Al₀.₂₅Ga₀.₇₅N", "series": ["the step X–H + H on an anion → bare X + H₂, in a cell of charge +1 (X is the site's own atom), at the dangling bonds in a stack of Si₃N₄ on the polar faces of Al₀.₂₅Ga₀.₇₅N", "X–H + H on an anion → bare X + H₂, in a cell of charge +1 (X is the site's own atom), at the dangling bond that H166 leaves in a stack of Si₃N₄ on the polar faces of Al₀.₂₅Ga₀.₇₅N, and in stacks of the same bonding, by the channel's share of Al"], "model": "The clean cell has 292 atoms and is 11.5 × 11.5 Å in the plane. It repeats 12 Å of Al₀.₂₅Ga₀.₇₅N and 11 Å of amorphous Si₃N₄, with no vacuum. In the plane the Al₀.₂₅Ga₀.₇₅N has r²SCAN's lattice constant of GaN (a = 3.184 Å). About a quarter of each plane's cations are Al, at random, but its band edges are an ordered alloy's. The film is one small network of about 3.0 g/cm³, which stands in for the glass. 10% of its atoms are H, which its band edges and permittivity leave out. Interface 1 has ten Ga–N and three Al–N bonds to the film. Interface 2 has seven N–Si bonds to the film, with three threefold N atoms left unbonded to it. Both faces' bonding was chosen by counting electrons, to fill every bond and to offset the crystal's polarisation. In r²SCAN the highest filled level, which lies mostly on N in the film, is 0.5 eV over the channel's valence edge. The cell has one twofold N atom, five fourfold N atoms and one fivefold Si atom. The cell has the bonds of a model of Si₃N₄ on the polar faces of GaN. That is one of 48 networks that were annealed by switching bonds under a model of springs, with 21 H atoms on chosen sorts of site. The learned potential PET-MAD relaxed the lowest, and r²SCAN chose among eight for a low energy, a clean gap, a small field in the channel and a usual density. The cell was aged until 47 anneals and pushes with PET-MAD proposed nothing that r²SCAN put 0.01 eV lower. r²SCAN then relaxed its atoms and its period. A real interface has many local structures, and this is only one.", "method": "Plane-wave PAW DFT in our DFT code, with waves that fade out about a cutoff of 510 eV and end at 561, the one k-point (¼, ¼, ¼) and 0.01 eV of Gaussian smearing. A model of springs sketched routes for this step, with its possible partners and the sides from which they meet. A learned potential followed those, and proposed 3 routes. The meta-GGA r²SCAN took a single point at each one's top, and relaxed the ends of each, with all atoms free in a fixed lattice. It ran a climbing-image nudged elastic band of five inner images on 1 of them. The screened hybrid HSE06 then relaxed that route's ends and band again. The values in the double range-separated hybrid HISS are single points on HSE06's structures. A charge's periodic images are removed by this study's own solution of Komsa and Pasquarello's model for layered dielectrics. A band edge is the bulk's in the same functional, lined up by the potential in its layer. Every functional's start, top and end were solved with a search for lower electronic states. This is one step at one site of one model, and another mechanism can be lower. The energies have no vibrations, tunnelling or temperature.", "known_errors": "Against 10 measured activation energies of H₂'s reaction with dangling bonds and of the H's loss, with zero-point terms, HSE06 was 0.35 eV off on average (16% of their size). That missed our marks, but beat predicting no change between like cases. The others' mean misses were: HISS 0.36 eV (17%), r²SCAN 0.39 eV (18%). At the Si and Ge of a channel, its barriers counted from H₂ in the gas were on average 0.33 eV too low (21%), and its energies to free an H atom 0.48 eV too high (18%). Some of the measured barriers count from H₂ dissolved in the oxide, which could move that first error by 0.1 eV (6%) either way. Those are all in Si, SiGe, SiC or SiO₂, and no other material's, passivant's or step's energy was checked. This stack's HSE06 barrier for holes from Al₀.₂₅Ga₀.₇₅N into amorphous Si₃N₄, at its (0001) face, is 0.83 eV (19% of the latter layer's calculated gap) under one laboratory's measurement. This stack's HSE06 barrier for electrons from Al₀.₂₅Ga₀.₇₅N into amorphous Si₃N₄, at its (0001) face, is 0.70 eV (94%) over one laboratory's measurement. At the nitride's K centre (a dangling bond on Si with three N behind it), HSE06 had the neutral's spin on that Si, as measured, at 6 of 6 sites, and the measured negative U at 2 of 6 sites (with no value at 1). The mean of its two levels was 1.22 eV too low (27% of the gap). This is no independent check. In 162 cases drawn at random, a wider search from another seed found a top over 0.1 eV lower in r²SCAN for 11, by up to 1.05 eV (65% of its barrier). In 124 cases, VASP's r²SCAN barrier on the same structures differed by 0.01 eV on average (0.9%). A site alone was relaxed once from the clean stack's structure, with no search for lower forms. ", "notes": ["In HSE06 and r²SCAN the end's H₂ is stretched, so it is bound to the site and not free.", "In r²SCAN another route's start, with the reactants placed otherwise, lies 0.22 eV under this one's, so the barrier from there is that much higher."], "conventions": "The reaction energy is the end's less the start's. Each is this route's own local minimum, with the reactants or the products side by side, and their lowest form can lie well under it. Atoms keep their numbers in the clean stack, but for added ones and the site's own H, which follow those, and z runs across the layers. Each near atom is given in one periodic image, so a bond may cross the cell's edge. An IAO charge is an atom's charge in our DFT code's intrinsic atomic orbitals. This thin cell's gap is wider than the bulk's, so it can hold a carrier on atoms that it would leave in a thick layer.", "bonds_in_HSE06": {"broken": ["Si165–H293", "N247–H294"], "formed": ["H293–H294"]}, "barrier_eV": {"HSE06": 1.88, "HISS": 2.04, "r²SCAN": 1.81}, "reverse_barrier_eV": {"HSE06": 0.58, "HISS": 0.66, "r²SCAN": 0.59}, "reaction_energy_eV": {"HSE06": 1.3, "HISS": 1.37, "r²SCAN": 1.22}, "eV over the neutral dangling bond alone, H₂ in the gas and a hole at the valence edge of Al₀.₂₅Ga₀.₇₅N": {"start": {"HSE06": -3.43, "HISS": -3.92, "r²SCAN": -2.75}, "top": {"HSE06": -1.54, "HISS": -1.89, "r²SCAN": -0.95}, "end": {"HSE06": -2.12, "HISS": -2.55, "r²SCAN": -1.54}}, "agreement_of_the_functionals": {"spread_of_the_barrier": "0.23 eV, or 12% of HSE06's barrier", "all_give_the_reaction_energy_one_sign": true}, "paths": {"HSE06": {"distance_along_it_angstrom": [0.0, 0.53, 1.19, 1.79, 2.27, 2.8, 3.32], "uncorrected_energy_eV": [0.0, 0.25, 1.08, 1.88, 1.61, 1.37, 1.29], "lengths_angstrom": {"Si165–H293": [1.47, 1.47, 1.48, 1.63, 1.8, 1.88, 1.89], "N247–H294": [1.03, 1.02, 1.04, 1.47, 1.93, 2.33, 2.76], "H293–H294": [2.71, 2.22, 1.58, 0.94, 0.79, 0.78, 0.78]}}, "r²SCAN": {"distance_along_it_angstrom": [0.0, 0.64, 1.16, 1.79, 2.26, 2.79, 3.32], "uncorrected_energy_eV": [0.0, 0.38, 1.03, 1.8, 1.55, 1.3, 1.21], "lengths_angstrom": {"Si165–H293": [1.47, 1.47, 1.48, 1.62, 1.79, 1.87, 1.89], "N247–H294": [1.03, 1.02, 1.04, 1.47, 1.93, 2.33, 2.77], "H293–H294": [2.71, 2.11, 1.62, 0.94, 0.79, 0.78, 0.78]}}}, "hydrogen's_vibrations_in_r²SCAN": {"moving_atoms_with_all_others_held": ["H293", "H294"], "harmonic_modes_per_cm": {"start": [830, 844, 926, 1176, 2254, 3207], "top": ["769i", 722, 1103, 1407, 1558, 2001], "end": [290, 367, 480, 673, 847, 3822]}, "zero_point_energy_to_add_eV": {"barrier": {"H": -0.152, "D": -0.107}, "reverse_barrier": {"H": 0.019, "D": 0.014}, "reaction_energy": {"H": -0.171, "D": -0.121}}}, "rates": {"about": "Estimates as (kT/h) exp(−barrier/kT), with any zero-point term above, and with no entropy or tunnelling. They are for atoms that already lie as at that end, so the supply of a reactant isn't in them. A barrier under 0.15 eV has none, nor has a path with no top between its ends, or an end that is held or that lies over a dip. The isotope ratio is from the harmonic partition functions of the modes above. An error of 0.1 eV is a factor of 18 at 125 °C, and of 6 at 400 °C.", "forward at 125 °C": {"log10_per_second": {"HSE06": -9.0, "HISS": -11.0, "r²SCAN": -8.1}, "spread_in_decades": 2.9, "rate_over_that_with_D_for_every_moving_H": 3.9}, "forward at 400 °C": {"log10_per_second": {"HSE06": 0.2, "HISS": -1.0, "r²SCAN": 0.7}, "spread_in_decades": 1.7, "rate_over_that_with_D_for_every_moving_H": 2.4}, "reverse at 125 °C": {"log10_per_second": {"HSE06": 5.3, "HISS": 4.3, "r²SCAN": 5.2}, "spread_in_decades": 1.0, "rate_over_that_with_D_for_every_moving_H": 1.5}, "reverse at 400 °C": {"log10_per_second": {"HSE06": 8.7, "HISS": 8.1, "r²SCAN": 8.6}, "spread_in_decades": 0.6, "rate_over_that_with_D_for_every_moving_H": 1.7}}, "electrons_in_HSE06": {"gap of Al₀.₂₅Ga₀.₇₅N, eV": 3.72, "start": {"iao_charges": {"H293": -0.12, "H294": 0.29, "Si165": 1.23, "N247": -0.92}}, "top": {"iao_charges": {"H293": -0.01, "H294": 0.2, "Si165": 1.38, "N247": -1.08}, "localised orbitals over the valence edge of Al₀.₂₅Ga₀.₇₅N": [{"eV": 4.56, "spin": "both", "filling": 0.0, "largest_shares": {"H293": 0.14, "H294": 0.14, "Si165": 0.12, "Si228": 0.11}}]}, "end": {"iao_charges": {"H293": 0.11, "H294": 0.1, "Si165": 1.44, "N247": -1.12}, "localised orbitals over the valence edge of Al₀.₂₅Ga₀.₇₅N": [{"eV": 4.63, "spin": "both", "filling": 0.0, "largest_shares": {"Si165": 0.22, "H293": 0.11, "H294": 0.11, "N252": 0.07}}]}}, "ends_in_HSE06": {"start": [{"atom": "H293", "bonds_angstrom": {"Si165": 1.472}}, {"atom": "H294", "bonds_angstrom": {"N247": 1.026}}, {"atom": "Si165", "bonds_angstrom": {"H293": 1.472, "N287": 1.694, "N257": 1.696, "N252": 1.753}, "bond_angles_degrees": [100.5, 104.9, 108.9, 111.5, 112.8, 117.9]}, {"atom": "N247", "bonds_angstrom": {"H294": 1.026, "Si202": 1.832, "Si228": 1.858, "Si212": 1.952}, "bond_angles_degrees": [88.6, 96.0, 100.4, 102.1, 120.2, 142.3]}], "end": [{"atom": "H293", "bonds_angstrom": {"H294": 0.784}}, {"atom": "H294", "bonds_angstrom": {"H293": 0.784}}, {"atom": "Si165", "bonds_angstrom": {"N287": 1.643, "N257": 1.657, "N252": 1.675}, "bond_angles_degrees": [104.3, 112.0, 125.7]}, {"atom": "N247", "bonds_angstrom": {"Si202": 1.735, "Si212": 1.778, "Si228": 1.79}, "bond_angles_degrees": [90.1, 118.7, 147.0]}]}, "near_atoms_in_HSE06_angstrom": {"start": {"H294": [1.05, 1.16, 0.35], "H293": [-0.29, -1.15, -0.08], "N247": [0.11, 1.56, 0.22], "Si165": [0.83, -1.25, 0.87], "Si202": [-0.06, 1.41, -1.6], "Si212": [-0.62, 0.9, 1.9], "N252": [0.42, -0.34, 2.31], "N287": [2.28, -0.74, 0.17], "N284": [-1.41, 0.45, -2.03], "N262": [1.39, 0.66, -2.07], "Si225": [2.75, 0.37, -1.05], "N239": [-3.04, -0.5, 0.18], "H170": [1.95, -2.09, -1.58], "Si228": [0.29, 3.24, 1.0], "N257": [1.27, -2.79, 1.43], "N237": [-0.46, 2.55, 2.38], "N273": [-1.67, -2.3, 2.25], "N289": [-0.52, 3.0, -1.99], "N255": [3.19, 1.72, 0.02], "N260": [2.8, 0.58, 2.39], "N236": [-2.39, -2.37, -1.83], "Si233": [3.47, -0.68, 1.45], "Si230": [1.61, 0.17, 3.56], "Si189": [0.02, -3.16, 2.53], "Si207": [3.04, 2.11, 1.73], "N282": [1.89, 3.48, 1.59], "N270": [-0.71, 4.39, 0.26]}, "top, those over 0.1 Å from the start": {"H294": [0.0, 0.0, 0.0], "H293": [-0.18, -0.92, -0.1], "N247": [-0.06, 1.45, 0.21], "Si165": [0.97, -1.18, 1.02], "Si228": [0.28, 3.13, 0.95]}, "end, those over 0.1 Å from the start": {"H294": [-0.15, -1.11, -0.48], "H293": [-0.54, -1.57, 0.02], "N247": [-0.01, 1.55, 0.23], "Si165": [1.0, -1.2, 1.05], "Si202": [-0.06, 1.4, -1.5], "Si212": [-0.62, 0.95, 1.79]}}, "run_times": ["r²SCAN relaxation in our DFT code (292 atoms): 58 s on 16 vCPUs (AMD EPYC).", "r²SCAN single point with a search for lower states in our DFT code, 5 runs (291 to 293 atoms): 137 to 372 s each on 16 vCPUs (AMD EPYC, AMD EPYC 9755, Intel Xeon).", "sketches of the reaction's routes from a model of springs: 2 s on 2 vCPUs (AMD EPYC).", "searches for saddles and their ends with a learned potential, and not DFT (293 atoms): 41 s on one shared H100.", "r²SCAN single point in our DFT code, 3 runs (293 atoms): 121 to 182 s each on 16 vCPUs (Intel Xeon).", "r²SCAN relaxation of a reaction's end in our DFT code, 7 runs (291 to 293 atoms): 87 to 455 s each on 16 vCPUs (AMD EPYC, AMD EPYC 9755, Intel Xeon, Intel Xeon 6975P-C, Intel Xeon Platinum 8488C).", "r²SCAN elastic band in our DFT code (293 atoms): 1,438 s on 16 vCPUs (Intel Xeon).", "HSE06 relaxation in our DFT code (292 atoms): 342 s on 16 vCPUs (AMD EPYC).", "HSE06 single point with a search for lower states in our DFT code, 2 runs (291 to 292 atoms): 32 to 37 s each on one H200.", "HSE06 relaxation of a reaction's end in our DFT code, 2 runs (293 atoms): 402 to 448 s each on 16 vCPUs (AMD EPYC 9R45, Intel Xeon).", "HSE06 elastic band in our DFT code (293 atoms): 6,968 s on 32 vCPUs (Intel Xeon).", "HSE06 single point with a search for lower states in our DFT code, 3 runs (293 atoms): 640 to 1,059 s each on 32 vCPUs (AMD EPYC, Intel Xeon).", "HSE06 relaxation of a reaction's end in our DFT code (291 atoms): 20 s on one H200.", "HISS single point with a search for lower states in our DFT code, 3 runs (293 atoms): 822 to 1,326 s each on 32 vCPUs (AMD EPYC 9755, Intel Xeon).", "HISS single point with a search for lower states in our DFT code, 2 runs (291 to 292 atoms): 48 to 59 s each on one H200.", "r²SCAN displacements of hydrogen in our DFT code, 3 runs (293 atoms): 601 to 717 s each on 16 vCPUs (AMD EPYC 9755, Intel Xeon, Intel Xeon 6975P-C)."]}